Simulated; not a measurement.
{"formula": "Sc4NiGe8", "space_group": "Pmm2", "property": "relaxed structure and formation energy", "method": {"name": "r²SCAN", "program": "dft", "known_error": "On alloys and other crystals with few anions or none in our tests, it missed measured formation enthalpies by 0.05 eV per atom and volumes by 1.5% on average. Its competing phases and elements may have used any of our builds. Put on one zero, their energies agreed within 0.13 meV per atom in nine of ten, but about one magnetic run in fifty ended in another state."}, "notes": ["A learned potential took the relaxation's first steps, and DFT finished it. No distortion of lower symmetry was looked for, except any that an order of spins or orbitals brings, so the crystal may be unstable against one.", "The hull is built from a list of measured and predicted phases of these elements, in the same method. Most of those were relaxed by a learned potential and then loosely by DFT, which in a few left the potential's cell as it was.", "In our tests the cohesive energies of 22 transition metals missed by 0.4 eV per atom on average, and a compound carries its elements' errors in proportion.", "The states at the Fermi level are averaged over about 0.1 eV.", "A label such as Sc1 counts that element's sites, in the structure's order.", "The formation energy is relative to hcp Sc (ferromagnetic in r²SCAN, unlike the real metal; the moments lower that metal by about 40 meV per Sc atom), ferromagnetic fcc Ni and diamond Ge.", "Our list of phases has no other structure of this formula, so none was compared."], "values": {"formation_energy_eV_per_atom": -0.573, "energy_above_hull_meV_per_atom": 36, "cohesive_energy_eV_per_atom": 4.56, "band_gap_eV": 0.0, "states_at_fermi_level_per_eV_per_atom": 0.28, "unenhanced_sommerfeld_coefficient_mJ_per_K2_per_mol_of_atoms": 0.66, "density_g_per_cm3": 5.89, "volume_Å3_per_atom": 17.77, "magnetic_order": "none", "dimensions_of_bonding": 3, "is_polar": true, "nearest_neighbours_Å": {"Ni–Ge": 2.25, "Ge–Ge": 2.5, "Sc–Ge": 2.81}, "neighbours": {"Sc1": "10 Ge at 2.84 to 3.16 Å, 1 Ni at 3.37 Å and 2 Sc at 3.70 Å", "Sc2": "10 Ge at 2.81 to 2.99 Å", "Sc3": "10 Ge at 2.82 to 3.04 Å and 2 Sc at 3.70 Å", "Sc4": "10 Ge at 2.92 to 3.27 Å and 4 Ni at 3.00 Å", "Ni": "5 Ge (1 at 2.25, 2 at 2.30 and 2 at 2.32 Å) and 4 Sc at 3.00 Å", "Ge1 and Ge8": "4 Ge at 2.73 Å and 4 Sc at 2.91 to 2.95 Å", "Ge2": "1 Ni at 2.25 Å, 2 Ge at 2.50 Å and 6 Sc (4 at 2.92 and 2 at 2.99 Å)", "Ge3 and Ge5": "2 Ge at 2.50 to 2.54 Å (98 to 100° apart) and 6 Sc (4 at 2.81 to 2.82 and 2 at 3.16 to 3.27 Å)", "Ge4": "2 Ni at 2.32 Å (114° apart), 4 Ge at 2.73 Å and 4 Sc (2 at 2.87 and 2 at 3.14 Å)", "Ge6": "2 Ni at 2.30 Å (113° apart), 4 Ge at 2.73 Å and 4 Sc (2 at 2.84 and 2 at 3.18 Å)", "Ge7": "2 Ge at 2.54 Å (98° apart) and 6 Sc (4 at 2.86 and 2 at 3.04 Å)"}, "shortest_distances_of_other_pairs_Å": {"Ni–Ni": 3.84}, "lowest_mixture_of_other_formulas": [{"formula": "ScGe", "space_group": "Cmcm", "share_of_atoms": 0.385, "formation_energy_eV_per_atom": -0.895, "structure_is_from": "the Materials Project"}, {"formula": "Sc3Ni2Ge4", "space_group": "C2/m", "share_of_atoms": 0.346, "formation_energy_eV_per_atom": -0.767, "structure_is_from": "Alexandria"}, {"formula": "Ge", "share_of_atoms": 0.269}], "energy_above_that_mixture_meV_per_atom": 36}, "structure": {"cell": {"a": 3.837, "b": 3.895, "c": 15.458}, "sites": [["Sc", "1a", 0, 0, 0], ["Sc", "1b", 0, 0.5, 0.4901], ["Sc", "1c", 0.5, 0, 0.2047], ["Sc", "1d", 0.5, 0.5, 0.7025], ["Ni", "1a", 0, 0, 0.7823], ["Ge", "1a", 0, 0, 0.3491], ["Ge", "1a", 0, 0, 0.6368], ["Ge", "1b", 0, 0.5, 0.1607], ["Ge", "1b", 0, 0.5, 0.8635], ["Ge", "1c", 0.5, 0, 0.5327], ["Ge", "1c", 0.5, 0, 0.8649], ["Ge", "1d", 0.5, 0.5, 0.0533], ["Ge", "1d", 0.5, 0.5, 0.3448]], "relaxed_in": "r²SCAN", "before_relaxation": {"source": "a calculated one from the Alexandria database", "space_group": "Pmm2", "cell": {"a": 3.883, "b": 3.933, "c": 15.385}, "sites": [["Sc", "1a", 0, 0, 0], ["Sc", "1b", 0, 0.5, 0.4877], ["Sc", "1c", 0.5, 0, 0.2001], ["Sc", "1d", 0.5, 0.5, 0.6985], ["Ni", "1a", 0, 0, 0.7799], ["Ge", "1a", 0, 0, 0.3454], ["Ge", "1a", 0, 0, 0.6323], ["Ge", "1b", 0, 0.5, 0.1617], ["Ge", "1b", 0, 0.5, 0.8626], ["Ge", "1c", 0.5, 0, 0.5241], ["Ge", "1c", 0.5, 0, 0.8643], ["Ge", "1d", 0.5, 0.5, 0.049], ["Ge", "1d", 0.5, 0.5, 0.3412]]}}, "notes_on_the_results": {"notes": ["The relaxed crystal is itself among the listed phases, one from Alexandria.", "No lower state came from starting with parallel spins."]}, "run_times": {"relaxation_and_ground_state": ["The learned potential PET-OMat, first guess at the structure, which DFT may not use (13 atoms): 7 s on 4 vCPUs (AMD EPYC).", "r²SCAN single point, 4 runs (13 atoms): from 17 s (160 k-points, light settings) to 42 s (160 k-points, spin-polarised, light settings) on 4 vCPUs (AMD EPYC), summing to 2.1 min.", "r²SCAN single point (13 atoms, 392 k-points): 28 s on 16 vCPUs (AMD EPYC).", "r²SCAN relaxation, 2 runs (13 atoms): 17 s (160 k-points, 5 steps) and 40 s (392 k-points, 4 steps) on 16 vCPUs (AMD EPYC).", "r²SCAN single point with band energies (13 atoms, 196 k-points, bands at 190 k-points): 29 s on 16 vCPUs (AMD EPYC).", "Together these used 39 vCPU-minutes."]}}